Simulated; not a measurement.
{"formula": "Ag3SbS3", "space_group": "R3c", "property": "band gap under pressure", "method": {"name": "r²SCAN, from cells of slightly less and more volume with the shape and atoms relaxed, at 0 K", "program": "dft", "known_error": "In our tests of r²SCAN on nine mostly stiff crystals without moments, the gap's dE/d ln V was on average 1.0 eV from the measured one and its dE/dP 7 meV per GPa, though a soft crystal's error per GPa can be many times that."}, "notes": ["The slopes leave out spin–orbit coupling, which can change them.", "The remaining notes are on the crystal's structure and ground state.", "A real form can lie above another if it is made at high pressure or temperature. DFT can also misrank two forms, as r²SCAN puts rutile above anatase, and hcp Co above bcc.", "r²SCAN puts Cu's and Ag's filled d levels too high, so such a compound's gap is typically 0.6 to 1.1 eV too narrow, and can close."], "caution": "The crystal's structure or ground state is in some doubt; see the notes after the results.", "structure": {"cell": {"a": 10.931, "c": 9.261}, "sites": [["Ag", "18b", 0.0415, 0.4139, 0], ["Sb", "6a", 0, 0, 0.1333], ["S", "18b", 0.2135, 0.441, 0.6656]], "relaxed_in": "r²SCAN", "starting_structure": "a measured one from the Crystallography Open Database"}, "values": {"gap_slope_with_pressure_meV_per_GPa": -130, "gap_slope_with_log_volume_eV": 3.82, "least_direct_gap_slope_with_log_volume_eV": 3.52, "hydrostatic_bulk_modulus_GPa": 29.3}, "ground_state": {"method": "r²SCAN", "program": "dft", "energy_above_hull_meV_per_atom": 9, "band_gap_eV": 1.13, "band_gap_with_spin_orbit_eV": 1.12, "magnetic_order": "none"}, "notes_on_the_results": {"notes": ["With 2% less and more volume (steps of 0.02 in ln V), and the shape and atoms relaxed, the pressure changes by +0.62 and −0.55 GPa, which is a bulk modulus of 29.3 GPa. Each 1% of volume changes a by 0.17% and c by 0.66%.", "The r²SCAN gap changes by −77 meV when squeezed and by +76 meV when stretched, so dE/d ln V is 3.82 eV and dE/dP is −130.1 meV per GPa.", "The least direct gap changes by −71 meV when squeezed and by +70 meV when stretched, so its dE/d ln V is 3.52 eV and its dE/dP is −120.0 meV per GPa.", "The remaining notes are on the crystal's structure and ground state.", "Its cell's c ends 6% longer than in the measured structure from which it began, which is beyond the usual error.", "The crystal lies 9 meV per atom above another structure of this formula, a measured one (COD 9009268) in space group P2_1/c."]}, "run_times": {"this_property": ["r²SCAN relaxation in a fixed cell, 5 runs (14 atoms, 144 k-points): from 12 s (1 step) to 27 s (5 steps) on 16 vCPUs (AMD EPYC), summing to 1.7 min.", "r²SCAN single point with band energies, 3 runs (14 atoms, 54 k-points): from 19 s (bands at 14 k-points) to 23 s (bands at 24 k-points) on 4 vCPUs (AMD EPYC), summing to 61 s.", "Together these used 31 vCPU-minutes."]}}